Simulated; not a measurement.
{"formula": "Ag2SeS", "space_group": "Cm", "property": "orbital make-up of the electronic states", "method": {"name": "r²SCAN, with Löwdin's projections of the states", "program": "our DFT code", "known_error": "In our tests on 61 crystals, our DFT code and VASP agreed within 0.05 eV on a centre and 1 point on a share nine times in ten, but another choice of orbitals often changes a share by 10 to 60% of itself, and typically moves a centre by 0.1 eV, or by 0.3 for an early metal's d and 0.7 for a metal's p."}, "notes": ["Our DFT code projects the states on free atoms' orbitals, made orthogonal by Löwdin's method, and our own script averages over energy, so counts and shares are approximate.", "A shell's centre is the mean energy of the middle 80% of its filled states, over all its element's atoms, and its marks are the means around their 10% and 90% points. Its count includes its share of the bonds, so a formally empty shell has one too.", "Energies are from the Fermi level, and states are counted down to −12 eV, or −17 for Se 4p and S 3p. A shell may have gaps between its marks, so its centre is a mean and needn't be a level. Weight in a distant band can pull a mark far out, and the centre too.", "Densities of states are of both spins, and are converged to about 5%, except beside narrow peaks and in dips. Those at the Fermi level are averaged over about 0.1 eV, so beside a steep edge they take in its tail.", "The rest of the states lies in shells that aren't named, such as most elements' outer s, or in no orbital, as between the atoms. Most metals' empty p shells aren't projected on, so their neighbours' counts and shares take in part of that weight.", "These states are calculated without spin–orbit coupling, which would split Se 4p."], "values": {"filled_shells": {"Ag 4d": {"electrons_per_atom": 9.6, "centre_eV": -4.21, "lower_mark_eV": -5.6, "upper_mark_eV": -2.6}, "Se 4p": {"electrons_per_atom": 4.6, "centre_eV": -3.02, "lower_mark_eV": -5.7, "upper_mark_eV": -0.8}, "S 3p": {"electrons_per_atom": 4.8, "centre_eV": -3.13, "lower_mark_eV": -5.8, "upper_mark_eV": -0.9}}, "states_at_the_fermi_level_per_eV_per_atom": 0.3, "mean_states_per_eV_per_atom_in_ranges_from_the_fermi_level": {"−1.5 to 0 eV": 0.53, "−0.3 to 0 eV": 0.31, "0 to 0.3 eV": 0.35, "0 to 1.5 eV": 0.33}, "shares_at_the_fermi_level_percent": {"Se 4p": 40, "S 3p": 31, "Ag 4d": 23, "the rest": 7}, "states_at_the_fermi_level_per_eV_per_atom_of_its_element": {"Ag 4d": 0.14, "Se 4p": 0.48, "S 3p": 0.37}}, "structure": {"cell": {"a": 7.251, "b": 3.707, "c": 6.718, "beta": 113.39}, "sites": [["Ag", "2a", 0, 0, 0], ["Ag", "2a", 0.4855, 0, 0.4767], ["Se", "2a", 0.1788, 0, 0.7372], ["S", "2a", 0.8111, 0, 0.2339]], "relaxed_in": "r²SCAN", "starting_structure": "a calculated one from the Open Quantum Materials Database"}, "ground_state": {"method": "r²SCAN", "program": "our DFT code", "energy_above_hull_meV_per_atom": 55, "magnetic_order": "none"}, "notes_on_the_results": {"notes": ["Within 1.5 eV of the Fermi level the density of states, per eV and atom and averaged over about 0.1 eV, is highest (0.84) at −1.45 eV. Within 1.5 eV of the Fermi level it is lowest (0.000) at the upper end of that range."]}, "run_times": {"this_property": ["Our DFT code, r²SCAN single point with density of states (4 atoms, 11×11×11 k-mesh, 21×21×21 k-mesh for the density of states): 51 s on 16 vCPUs (AMD EPYC)."]}}